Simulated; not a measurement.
{"material": "amorphous W₄₀Ni₂₅P₂₅B₁₀", "nominal_atomic_percent": {"B": 10.0, "Ni": 25.0, "P": 25.0, "W": 40.0}, "how_its_cells_were_made": "The learned potential PET-MAD-S 1.6 cooled 6 melts of about 100 atoms (starting temperature 4100 to 4500 K) at 110 to 120 K/ps, with its pressure corrected to DFT's, to 45% of their starting temperature, and then to 300 K in a few ps. VASP, in r²SCAN at one k-point, without spin, then relaxed each glass's atoms and volume at 0 K. So fast a quench leaves more disorder than a real glass has, and the composition may really crystallise or unmix.", "cell": "Number 2 of 6. One cell's values scatter about the glass's.", "atoms_in_the_cell": {"B": 10, "Ni": 26, "P": 26, "W": 41}, "structure": {"method": "A learned potential's quench, relaxed in r²SCAN by VASP.", "cubic_cell_side_angstrom": 11.151, "positions_angstrom": {"B": [[7.02, 3.16, 4.07], [6.0, 1.24, 6.06], [11.04, 6.72, 6.17], [5.79, 10.79, 10.03], [5.43, 4.92, 6.68], [7.06, 5.16, 9.84], [7.56, 2.29, 9.89], [4.25, 7.9, 0.05], [6.28, 10.1, 3.58], [1.57, 4.47, 4.24]], "Ni": [[9.65, 2.42, 4.97], [7.08, 5.87, 5.7], [6.29, 2.55, 2.31], [2.79, 4.86, 2.82], [7.65, 3.85, 0.05], [4.16, 0.89, 9.13], [7.66, 4.97, 3.36], [4.11, 6.79, 3.99], [2.78, 2.85, 4.54], [0.71, 9.83, 8.64], [10.11, 6.41, 0.44], [8.26, 4.07, 8.74], [1.39, 0.13, 10.49], [4.3, 6.1, 1.31], [3.18, 3.4, 0.84], [9.05, 1.74, 8.59], [10.71, 7.81, 7.89], [8.05, 6.65, 10.44], [1.12, 6.6, 1.43], [8.85, 2.85, 2.46], [10.37, 3.86, 0.44], [5.52, 6.3, 10.41], [0.28, 1.86, 9.06], [9.6, 10.95, 5.42], [0.03, 10.44, 3.02], [2.35, 9.56, 2.22]], "P": [[10.25, 3.58, 7.98], [2.82, 7.42, 2.34], [3.03, 1.46, 11.07], [8.42, 9.53, 1.1], [0.23, 10.87, 6.74], [5.86, 6.06, 2.78], [9.78, 0.88, 3.28], [10.35, 0.22, 9.9], [7.92, 1.81, 0.83], [4.11, 2.94, 2.71], [8.85, 4.48, 5.17], [1.77, 10.14, 4.27], [0.47, 3.8, 9.87], [0.38, 6.93, 9.94], [2.79, 0.66, 5.29], [1.95, 3.34, 7.01], [2.58, 7.95, 5.53], [0.52, 2.77, 4.0], [8.82, 5.01, 1.49], [2.88, 10.16, 8.85], [4.12, 10.85, 2.38], [4.62, 4.35, 10.75], [8.64, 7.89, 8.75], [8.37, 1.13, 6.55], [0.5, 10.06, 0.96], [1.27, 4.45, 1.01]], "W": [[8.51, 8.23, 6.23], [4.89, 1.12, 4.11], [8.01, 0.01, 10.4], [6.7, 6.42, 8.1], [4.2, 9.48, 4.58], [5.82, 3.61, 8.76], [0.06, 4.51, 5.84], [4.99, 7.61, 6.41], [7.11, 3.22, 6.35], [1.12, 6.66, 4.1], [2.99, 5.33, 5.83], [5.56, 1.88, 10.94], [1.93, 8.65, 10.76], [7.86, 7.24, 1.82], [6.85, 10.22, 5.79], [4.53, 10.79, 6.88], [1.03, 5.41, 8.19], [10.11, 8.86, 10.53], [6.42, 8.71, 10.97], [2.75, 3.17, 9.3], [6.69, 9.35, 8.32], [9.26, 10.26, 7.96], [6.48, 11.08, 1.58], [9.22, 5.81, 7.28], [2.72, 6.1, 10.59], [6.62, 7.88, 4.22], [7.54, 1.03, 4.07], [2.14, 0.96, 7.54], [4.41, 8.25, 9.03], [4.35, 2.71, 6.77], [6.58, 0.95, 8.25], [10.41, 8.11, 2.27], [3.97, 10.35, 0.08], [9.43, 6.7, 4.32], [3.93, 5.48, 8.32], [10.89, 4.77, 2.88], [8.65, 9.6, 3.53], [5.06, 8.55, 2.1], [0.06, 8.84, 5.43], [5.15, 4.31, 4.45], [2.18, 7.72, 7.84]]}}, "density": {"method": "The volume that VASP's r²SCAN gave after the learned potential's quench.", "known_error": "Against 31 measured amorphous metals it was 3% high on average, and its root-mean-square error in a change was 9%.", "g_per_cm3": 11.9}, "resistivity": {"method": "Calculated by the Kubo–Greenwood formula, in r²SCAN without spin, by our plane-wave PAW DFT code, at 500 eV on a shifted 3×3×3 mesh. The formula's delta function is broadened to a half-width of 0.1 eV at 1/e of its height. The conductivity is averaged over the axes. The structure is VASP's relaxed one, with no thermal motion, so the temperature enters only by the Fermi function. Spin–orbit coupling, localisation beyond the cell, and a real sample's impurities, voids and surfaces are left out.", "known_error": "It narrowly missed our bar on 93 measured amorphous metals with under 40% of Mn, Fe and Co. It was about 10% low on average, and the root-mean-square error of the logarithm was 26% (32% among films), against 53% for one constant. By a split made afterwards, the 71 that are based on transition metals give 21% against 28%, with 83% of clearly different pairs in the right order, where our bar is 85%. All ten that measure over 300 µΩ cm came out at 0.4 to 0.7 of that. Only one of the 93 held nitrogen, and none was a boride or phosphide of an early transition metal.", "cautions": ["Some of these results are doubtful; see the notes after them."], "at_300_k_microohm_cm": 242.0, "at_other_broadenings_microohm_cm": {"0.05 eV": 269.0, "0.2 eV": 224.0, "0.4 eV": 208.0}, "notes_on_the_results": {"cautions": ["In this cell, the program found no broadening at which the conductivity is level at 300 K.", "The ten checked alloys that were calculated at over 200 µΩ cm came out at 0.5 to 1.4 of their measured values, and mostly too low."]}}, "density_of_states": {"method": "Our sums over the same levels, in r²SCAN without spin, by our plane-wave PAW DFT code, each broadened by exp(−x²/s²) with s = 0.15 eV, and counting both spins.", "known_error": "It wasn't checked against measurements. A measured Sommerfeld coefficient is larger than the bare one, by the electrons' coupling to vibrations and spins.", "at_the_fermi_level_per_ev_and_atom": 0.43}, "run_times": ["r²SCAN ground state and Kubo–Greenwood sums in our DFT code (103 atoms): 231 s on 16 vCPUs (AMD EPYC)."]}